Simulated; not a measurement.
{"formula": "Au4Al2Sn", "space_group": "R-3m", "property": "optical response and colour of a metal", "method": {"name": "r²SCAN", "program": "dft", "known_error": "In our tests on 21 metals, its reflectance near 633 nm missed the measured one by 4 percentage points in the median, but by 19 to 28 in copper, TiN and AuAl₂, and in an earlier test by 38 in VN."}, "notes": ["The spectrum is that of independent particles, without local fields or spin–orbit coupling. The free electrons' damping isn't calculated, but taken as 0.1 eV. The transitions between bands are smeared by 0.1 eV, and their lifetimes, which would smooth peaks and dips, are left out.", "A reflectance is a flat surface's at normal incidence, and the colour is that of its mirror reflection in daylight. They and ε are means over polarisations. The film is free-standing and has that mean ε, and the sunlight is AM1.5G. The sphere is far smaller than the wavelength, and a value for a range is a mean over photon energy.", "r²SCAN puts the filled d bands of Au too high, so any transitions from them begin too low, in a true metal by some tenths of an eV.", "The lowest plasmon is taken as the first energy at which ε₁ rises through zero with an ε₂ under 2, or under 5 if that zero is sharp. The strongest peak of energy loss can lie far higher. Over 8 eV ε₁ often grazes zero, so the plasmon can be many eV wide, and another zero could have counted. Its energy hasn't been tested against measurement."], "values": {"unscreened_plasma_energy_of_free_electrons_eV": 6.0, "least_unscreened_plasma_energy_over_polarisations_eV": 4.46, "polarisation_of_plasmon_and_onset": "across c", "lowest_plasmon_eV": 12.09, "interband_onset_eV": null, "reflectance_percent": {"450 nm": 78, "550 nm": 80, "633 nm": 78, "650 nm": 78}, "permittivity_at_633_nm": {"ε1": -27, "ε2": 27}, "interband_ε2": {"0.5 eV": 103, "0.75 eV": 66, "1 eV": 58, "1.25 eV": 59, "1.5 eV": 46, "2 eV": 25, "3 eV": 7.0, "5 eV": 3.4}, "plasmonic_quality_−ε1/ε2_at_633_nm": 0.99, "colour_CIELAB": {"L*": 92, "a*": -2, "b*": 1, "C*": 2}, "sunlight_absorbed_by_an_opaque_piece_percent": 22, "daylight_through_a_10_nm_film_percent": 16, "width_of_hyperbolic_range_eV": 0.0, "absorption_of_a_small_sphere_in_water_um2_per_um3": {"400 to 700 nm": 9.6, "700 to 1350 nm": 2.4}, "mean_interband_ε2_from_800_to_2500_nm": 64}, "structure": {"cell": {"a": 4.356, "c": 49.121}, "sites": [["Au", "3a", 0, 0, 0], ["Au", "3b", 0, 0, 0.5], ["Au", "6c", 0, 0, 0.1289], ["Au", "6c", 0, 0, 0.2359], ["Au", "6c", 0, 0, 0.2957], ["Al", "6c", 0, 0, 0.1842], ["Al", "6c", 0, 0, 0.3505], ["Sn", "6c", 0, 0, 0.4081]], "relaxed_in": "r²SCAN", "starting_structure": "a calculated one from the Alexandria database"}, "ground_state": {"method": "r²SCAN", "program": "dft", "energy_above_hull_meV_per_atom": 63, "magnetic_order": "none"}, "notes_on_the_results": {"notes": ["The free electrons' plasma energy is 6.00 eV (6.6 across c and 4.5 along c). The plasmon is given for light polarised across c, where the crystal conducts best. That polarisation's ε₁ first rises through zero at 8.58 eV, but with an ε₂ of 2.7 that is too damped to count as a plasmon. With such a loss a zero counts only if its width is under a fifth of its energy, and this one's width is more than that energy. The lowest zero that is sharp, or has little loss, is the plasmon at 12.09 eV.", "For light polarised across c, the ε₂ of the transitions between bands is already over 1 at 0.3 eV, the lowest energy that is looked at, so no onset is given. A clear window, in which it stays under 1 just above the plasmon, is looked for only where the plasmon lies under 5 eV.", "At 633 nm, depending on the polarisation, it reflects 76% across c and 82% along c, a contrast of 5 points by the unrounded values.", "Between 0.5 and 5 eV, a small sphere of it in water absorbs with its most prominent peak at 4.48 eV, where its cross-section for each volume is 137 μm² per μm³ and ε is −3.2 + 3.2i for the polarisation that absorbs most. The sphere's plasmon needs ε₁ near −3.5 and a small ε₂."]}, "run_times": {"this_property": ["r²SCAN single point with independent-particle optics (14 atoms, 256 k-points, 177 bands, k·p interpolation between the k-points): 3.3 min on 4 vCPUs (Intel Xeon)."]}}